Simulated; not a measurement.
{"formula": "PbPu(AsO4)2", "space_group": "C2/m", "property": "refractive index and optical absorption", "method": {"name": "r²SCAN by independent particles, moved to HSE06's gap, without excitons, local fields, phonons or spin–orbit coupling", "program": "dft", "known_error": "We have no test on magnets, and in our tests on 54 other crystals with direct gaps over 1.2 eV, it missed the refractive index measured below the gap by 3% on average."}, "notes": ["Spin–orbit coupling, which is left out, splits a partly filled f shell, and may change the gap and this spectrum markedly.", "The onsets share the error of HSE06's gap. We have no test on such magnets, and in our tests on four magnetic dioxides of actinides HSE06 missed the measured gap by 0.3 eV on average.", "Coordinates of k are in the reciprocal axes of the conventional cell.", "The remaining notes are on the crystal's structure and ground state.", "A partly filled 5f shell has several states in r²SCAN, and a calculation can end in one that is up to 0.1 eV per atom above the lowest, with another gap and another ranking of the magnetic orders.", "r²SCAN puts the filled 5f levels of plutonium too high and the empty ones too low, so the real gap may be much wider than r²SCAN's, as it was by 1.5 to 2 eV in our tests of three dioxides.", "With spin–orbit coupling a gap in r²SCAN is usually too narrow, so it needn't be nearer the real one than the gap without.", "r²SCAN can choose the wrong magnetic order, or give one to a crystal that really has none."], "caution": "Some of these results are doubtful; see the notes after them.", "values": {"refractive_index_at_long_wavelengths": 1.86, "electronic_permittivity": 3.45, "refractive_index_at_589_nm": 1.9, "refractive_index_at_589_nm_by_polarisation": {"along b": 1.86, "along a": 1.91, "perpendicular to the ab plane": 1.92}, "birefringence_at_long_wavelengths": 0.064, "birefringence_at_589_nm": 0.066, "abbe_number": 31, "onset_of_direct_absorption_at_1_per_μm_eV": 3.55, "onset_above_band_gap_eV": 0.48, "onset_of_direct_absorption_at_10_per_μm_eV": 4.75, "direct_absorption_at_589_nm_per_μm": 0, "efficiency_of_an_ideal_solar_cell_0.5_μm_thick_by_direct_absorption_percent": 1.4}, "structure": {"cell": {"a": 8.516, "b": 5.814, "c": 7.789, "beta": 91.39}, "sites": [["Pb", "2a", 0, 0, 0], ["Pu", "2c", 0, 0, 0.5], ["As", "4i", 0.37, 0, 0.7397], ["O", "4i", 0.2495, 0, 0.5625], ["O", "4i", 0.2876, 0, 0.9295], ["O", "8j", 0.0186, 0.2581, 0.2827]], "relaxed_in": "r²SCAN", "starting_structure": "a calculated one from the Alexandria database"}, "ground_state": {"method": "r²SCAN", "program": "dft", "energy_above_hull_meV_per_atom": 46, "magnetic_order": "ferromagnetic", "kind_of_order_is_decided_in_this_method": false}, "notes_on_the_results": {"notes": ["Every transition is moved up by 1.87 eV, which makes the least direct gap 3.25 eV, as in HSE06. The band gap in HSE06 is 3.07 eV, and without phonons nothing is absorbed between the two.", "The transition across r²SCAN's least direct gap, at the zone-boundary point k = (1, 0, −0.5), is forbidden or nearly so: its Kane energy 2|p|²/m is under 0.01 eV. No transition at that point up to 3.0 eV higher has a mean Kane energy of 1 eV.", "Direct absorption that is under 1 per μm, but can still matter in a thick piece, begins at the least direct gap of 3.25 eV.", "Some polarisation reaches 1 per μm at 3.32 eV, and at 3.79 eV all of them do, a spread of 0.47 eV. The first polarisation lies at 5° from a and the last at 37° from c, 60° apart. In between, the strongest absorption falls back to 0.97 per μm, at 3.52 eV.", "Up to 10 eV, the mean ε₂, smoothed by 0.1 eV, has peaks of 0.76 at 4.8 eV, 0.96 at 5.2 eV, 3.0 at 7.2 eV and 4.5 at 8.7 eV.", "Sunlight (AM1.5G) offers 1.5 mA/cm² above the band gap of 3.07 eV, of which a film 500 nm thick on a mirror, with no reflection at its front, absorbs 0.6 by direct transitions. With only the radiative loss of a perfect absorber with that gap, a film's efficiency would be 1.4%. That is as uncertain as the absorption near the edge.", "The shift exceeds the gap that it corrects, so the strength of the absorption near the edge is uncertain. Where that absorption is strong, the index is uncertain too, even at long wavelengths. In a magnet one shift for all transitions is crude, and those within an ion's own shell, which colour many such crystals, are missing. With Pb and Pu, spin–orbit coupling could lower the edge by anything from almost nothing to about 1.2 eV, and no value from this spectrum is corrected for that. If p, d or f levels of Pb and Pu form a band edge, spin–orbit coupling mixes them, which can brighten a weak or forbidden transition, though not one that parity forbids, and can shrink the spread between polarisations. r²SCAN misplaces the f levels of Pu, so the transitions from or to them are unreliable.", "The remaining notes are on the crystal's structure and ground state.", "The ground state's moments on plutonium are the spins alone, without the orbital moments that spin–orbit coupling brings. The real moments on plutonium, and their order, may be quite different, or they may vanish.", "The magnetic order is undecided, since the lowest states are too close to rank with confidence.", "The gap depends on the order: in r²SCAN and on the same k-points, another state, with opposed spins and no net moment, has a gap that is 0.18 eV wider."]}, "run_times": {"this_property": ["HSE06 single point with band energies, 2 runs (12 atoms, 48 k-points, bands at 5 k-points, spin-polarised): 4.7 to 5.2 min each on 16 vCPUs (Intel Xeon).", "PBEsol+U single point, 2 runs (12 atoms, 18 k-points, spin-polarised): 5 to 8 s each on 4 vCPUs (AMD EPYC).", "PBEsol+U search for the lowest filling of the orbitals (12 atoms, 18 k-points, spin-polarised, light settings): 42 s on 4 vCPUs (AMD EPYC).", "r²SCAN single point with independent-particle optics, 2 runs (12 atoms, 256 k-points, spin-polarised): 42 s (1 k-point for the optics, 29 empty bands) and 5.3 min (52 empty bands, k·p interpolation between the k-points) on 16 vCPUs (Intel Xeon).", "Together these used 4.3 vCPU-hours."]}}